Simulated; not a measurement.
{"formula": "ScAlCO", "space_group": "R-3m", "property": "shifts of the vibrations at Γ with pressure", "method": {"name": "harmonic modes at Γ, from force constants by perturbation theory in r²SCAN, in cells with 2% less and more volume, with the shape and atoms relaxed", "program": "The DFT code, with our own scripts for the modes and their slopes", "known_error": "In our tests on 14 insulators without moments, half of 62 measured slopes, all under 10 cm⁻¹ per GPa, were met within 0.4, and nine in ten within 1.1."}, "notes": ["A Grüneisen parameter is −d ln ν/d ln V, and a slope is that times the frequency over the bulk modulus, both at zero pressure and 0 K.", "In our tests, two codes' Grüneisen parameters differed by up to 0.15 for lines above 170 cm⁻¹, and mostly by up to 0.4 for those from 90 to 150, and none under 90 was compared. For a line near 90 cm⁻¹ that pressure softens fast, they were −5.9 and −4.4.", "Polar modes are taken at their transverse frequencies.", "The remaining notes are on the crystal's structure and ground state.", "A real form can lie above another if it is made at high pressure or temperature. DFT can also misrank two forms, as r²SCAN puts rutile above anatase, and hcp Co above bcc."], "values": {"highest_mode_slope_cm-1_per_GPa": 5.6, "highest_mode_gruneisen_parameter": 1.37, "least_gruneisen_parameter_of_modes_from_50_cm-1": 0.7, "modes": [{"frequency_cm-1": 136, "symmetry": "Eu", "allowed_in": "infrared", "gruneisen_parameter": 0.7, "slope_cm-1_per_GPa": 0.5, "kinetic_energy_and_motion": "Sc 75%"}, {"frequency_cm-1": 210, "symmetry": "Eg", "allowed_in": "Raman", "gruneisen_parameter": 1.17, "slope_cm-1_per_GPa": 1.3, "kinetic_energy_and_motion": "Al 76%, C 22%"}, {"frequency_cm-1": 240, "symmetry": "Eu", "allowed_in": "infrared", "gruneisen_parameter": 1.96, "slope_cm-1_per_GPa": 2.5, "kinetic_energy_and_motion": "Sc 54%, Al 35%"}, {"frequency_cm-1": 247, "symmetry": "A2u", "allowed_in": "infrared", "gruneisen_parameter": 0.92, "slope_cm-1_per_GPa": 1.2, "kinetic_energy_and_motion": "Sc 80%, C 17%"}, {"frequency_cm-1": 337, "symmetry": "A1g", "allowed_in": "Raman", "gruneisen_parameter": 1.11, "slope_cm-1_per_GPa": 2.0, "kinetic_energy_and_motion": "Al 65%, C 19%, O 16%"}, {"frequency_cm-1": 346, "symmetry": "Eu", "allowed_in": "infrared", "gruneisen_parameter": 2.26, "slope_cm-1_per_GPa": 4.2, "kinetic_energy_and_motion": "O 71%, Sc 25%"}, {"frequency_cm-1": 383, "symmetry": "A2u", "allowed_in": "infrared", "gruneisen_parameter": 1.74, "slope_cm-1_per_GPa": 3.6, "kinetic_energy_and_motion": "Sc 55%, O 29%"}, {"frequency_cm-1": 417, "symmetry": "Eg", "allowed_in": "Raman", "gruneisen_parameter": 1.39, "slope_cm-1_per_GPa": 3.1, "kinetic_energy_and_motion": "O 98%"}, {"frequency_cm-1": 574, "symmetry": "A2u", "allowed_in": "infrared", "gruneisen_parameter": 1.38, "slope_cm-1_per_GPa": 4.3, "kinetic_energy_and_motion": "Al 67%, C 20%; stretches Al–O"}, {"frequency_cm-1": 608, "symmetry": "Eu", "allowed_in": "infrared", "gruneisen_parameter": 1.6, "slope_cm-1_per_GPa": 5.2, "kinetic_energy_and_motion": "C 72%, Al 27%"}, {"frequency_cm-1": 637, "symmetry": "A1g", "allowed_in": "Raman", "gruneisen_parameter": 1.02, "slope_cm-1_per_GPa": 3.5, "kinetic_energy_and_motion": "C 72%, O 23%"}, {"frequency_cm-1": 639, "symmetry": "Eg", "allowed_in": "Raman", "gruneisen_parameter": 1.54, "slope_cm-1_per_GPa": 5.3, "kinetic_energy_and_motion": "C 78%, Al 22%"}, {"frequency_cm-1": 662, "symmetry": "A2u", "allowed_in": "infrared", "gruneisen_parameter": 1.26, "slope_cm-1_per_GPa": 4.5, "kinetic_energy_and_motion": "O 48%, C 37%"}, {"frequency_cm-1": 759, "symmetry": "A1g", "allowed_in": "Raman", "gruneisen_parameter": 1.37, "slope_cm-1_per_GPa": 5.6, "kinetic_energy_and_motion": "O 61%, Al 30%; stretches Al–O"}], "bulk_modulus_GPa": 185, "percent_change_of_axes_for_1_percent_of_volume": {"a": 0.33, "c": 0.35}}, "structure": {"cell": {"a": 3.27, "c": 30.08}, "sites": [["Sc", "3a", 0, 0, 0], ["Sc", "3b", 0, 0, 0.5], ["Al", "6c", 0, 0, 0.2391], ["C", "6c", 0, 0, 0.1181], ["O", "6c", 0, 0, 0.3002]], "relaxed_in": "r²SCAN", "starting_structure": "a measured one from the Crystallography Open Database"}, "ground_state": {"method": "r²SCAN", "program": "dft", "energy_above_hull_meV_per_atom": 15, "magnetic_order": "none"}, "notes_on_the_results": {"notes": ["A separate calculation of its harmonic spectrum, by frozen waves, found no imaginary mode at its own wavevectors.", "The remaining notes are on the crystal's structure and ground state.", "The crystal lies 15 meV per atom above another structure of this formula, one from the Materials Project in space group P6_3mc.", "At its size, the gap in r²SCAN is typically 20 to 40% too narrow, by our tests, and can be under half the real one."]}, "run_times": {"this_property": ["r²SCAN relaxation in a fixed cell, 5 runs (8 atoms, 432 k-points): from 9 s (2 steps) to 16 s (4 steps) on 4 vCPUs (AMD EPYC), summing to 59 s.", "r²SCAN DFPT Γ-point phonons with their ground state, 3 runs (8 atoms, 256 k-points): 13 to 15 s each on 16 vCPUs (AMD EPYC), summing to 42 s.", "Together these used 15 vCPU-minutes."]}}